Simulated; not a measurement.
{"formula": "BiIn2CrS6", "space_group": "P2_1/m", "property": "Bader charges", "method": {"name": "r²SCAN+rVV10, with Bader's analysis of the density", "program": "our DFT code", "known_error": "In our tests on over 100 crystals, our DFT code's and VASP's mean charges of an element differed by 0.01 e in the median, and by about 0.3 e at most, in perchlorates, where our DFT code's match a calculation with all the electrons."}, "notes": ["Sites are numbered by element in the order of the structure's list, and are given only where an element's atoms differ by 0.05 e or more.", "A Bader charge is not an oxidation state: in a salt it's usually smaller, and in an alloy it also counts how the atoms share the space.", "Our own script averages the atoms' charges, and gives any maximum of the density on a bond between two like atoms of a non-metal or metalloid to those atoms.", "Electrons between the atoms, as in an electride, count as an atom's unless the density has a maximum there.", "The values leave out spin–orbit coupling.", "The remaining notes are on the crystal's structure and ground state.", "Without a U, r²SCAN+rVV10 can turn an insulating sulfide or selenide with moments into a metal, as r²SCAN did GaV₄S₈ in our tests, though most such metals had no gap in HSE06 either.", "r²SCAN+rVV10 can give a metal moments that are too large, or that the real one lacks, and can choose the wrong order."], "caution": "The crystal's structure or ground state is in some doubt; see the notes after the results.", "structure": {"cell": {"a": 11.129, "b": 3.828, "c": 12.235, "beta": 116.25}, "sites": [["Bi", "2e", 0.2022, 0.25, 0.11], ["In", "2e", 0.592, 0.25, 0.1431], ["In", "2e", 0.9671, 0.25, 0.7208], ["Cr", "2e", 0.2719, 0.25, 0.5935], ["S", "2e", 0.0718, 0.25, 0.4273], ["S", "2e", 0.2298, 0.25, 0.7616], ["S", "2e", 0.5887, 0.25, 0.9315], ["S", "2e", 0.6065, 0.25, 0.3695], ["S", "2e", 0.7347, 0.25, 0.723], ["S", "2e", 0.9605, 0.25, 0.1061]], "relaxed_in": "r²SCAN+rVV10", "starting_structure": "a calculated one from the Open Quantum Materials Database"}, "values": {"mean_charges_e": {"Bi": 1.35, "In": 1.43, "Cr": 1.35, "S": -0.93}, "charges_of_unlike_sites_e": {"S1": -0.92, "S2": -0.95, "S3": -1.0, "S4": -0.92, "S5": -0.82, "S6": -0.96}, "mean_basin_volumes_Å3": {"Bi": 22.5, "In": 15.1, "Cr": 12.2, "S": 27.8}}, "ground_state": {"method": "r²SCAN+rVV10", "program": "our DFT code", "energy_above_hull_meV_per_atom": 128, "magnetic_order": "antiferromagnetic", "kind_of_order_is_decided_in_this_method": false}, "notes_on_the_results": {"notes": ["The remaining notes are on the crystal's structure and ground state.", "Started from a learned potential's guess instead, DFT relaxes the crystal into another form, with space group P2_1/m and 23.88 Å³ per atom, which is 34 meV per atom lower, and which the energy above the hull doesn't count.", "The magnetic order is undecided, since the lowest states are too close to rank with confidence."]}, "run_times": {"this_property": ["Our DFT code, r²SCAN+rVV10 single point with Bader charges (40 atoms, 96 k-points, spin-polarised): 2.9 min on 16 vCPUs (AMD EPYC)."]}}